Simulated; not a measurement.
{"formula": "VFeRuAl", "space_group": "F-43m", "property": "orbital make-up of the electronic states", "method": {"name": "r²SCAN, with Löwdin's projections of the states", "program": "our DFT code", "known_error": "In our tests on 61 crystals, our DFT code and VASP agreed within 0.05 eV on a centre and 1 point on a share nine times in ten, but another choice of orbitals often changes a share by 10 to 60% of itself, and typically moves a centre by 0.1 eV, or by 0.3 for an early metal's d and 0.7 for a metal's p."}, "notes": ["Our DFT code projects the states on free atoms' orbitals, made orthogonal by Löwdin's method, and our own script averages over energy, so counts and shares are approximate.", "A shell's centre is the mean energy of the middle 80% of its filled states, over all its element's atoms, and its marks are the means around their 10% and 90% points. Its count includes its share of the bonds, so a formally empty shell has one too.", "Energies are from the Fermi level, and states are counted down to −12 eV, or −17 for V 3d and Al 3p. A shell may have gaps between its marks, so its centre is a mean and needn't be a level. Weight in a distant band can pull a mark far out, and the centre too.", "Densities of states are of both spins, and are converged to about 5%, except beside narrow peaks and in dips. Those at the Fermi level are averaged over about 0.1 eV, so beside a steep edge they take in its tail.", "The rest of the states lies in shells that aren't named, such as most elements' outer s, or in no orbital, as between the atoms. Most metals' empty p shells aren't projected on, so their neighbours' counts and shares take in part of that weight.", "The remaining notes are on the crystal's structure and ground state.", "r²SCAN puts the magnetic metals Cr, Fe and Co too low in energy beside many of their compounds, so one that has been made can seem unstable, most of all where that element is among its competing phases."], "caution": "The crystal's structure or ground state is in some doubt; see the notes after the results.", "values": {"filled_shells": {"V 3d": {"electrons_per_atom": 3.8, "centre_eV": -2.68, "lower_mark_eV": -4.9, "upper_mark_eV": -1.3}, "Fe 3d": {"electrons_per_atom": 7.0, "centre_eV": -1.7, "lower_mark_eV": -3.7, "upper_mark_eV": -0.7}, "Ru 4d": {"electrons_per_atom": 7.5, "centre_eV": -3.14, "lower_mark_eV": -5.1, "upper_mark_eV": -1.1}, "Al 3p": {"electrons_per_atom": 2.4, "centre_eV": -3.64, "lower_mark_eV": -6.0, "upper_mark_eV": -1.2}}, "states_at_the_fermi_level_per_eV_per_atom": 0.061, "mean_states_per_eV_per_atom_in_ranges_from_the_fermi_level": {"−1.5 to 0 eV": 1.03, "−0.3 to 0 eV": 0.087, "0 to 0.3 eV": 0.059, "0 to 1.5 eV": 1.09}, "shares_at_the_fermi_level_percent": {"V 3d": 48, "Fe 3d": 30, "Ru 4d": 15, "Al 3p": 2, "the rest": 5}, "states_at_the_fermi_level_per_eV_per_atom_of_its_element": {"V 3d": 0.12, "Fe 3d": 0.074, "Ru 4d": 0.036, "Al 3p": 0.006}}, "structure": {"cell": {"a": 5.827}, "sites": [["V", "4a", 0, 0, 0], ["Fe", "4c", 0.25, 0.25, 0.25], ["Ru", "4d", 0.75, 0.75, 0.75], ["Al", "4b", 0.5, 0.5, 0.5]], "relaxed_in": "r²SCAN", "starting_structure": "a calculated one from the Open Quantum Materials Database"}, "ground_state": {"method": "r²SCAN", "program": "our DFT code", "energy_above_hull_meV_per_atom": 30, "magnetic_order": "none"}, "notes_on_the_results": {"notes": ["Within 1.5 eV of the Fermi level the density of states, per eV and atom and averaged over about 0.1 eV, is highest (2.76) at +1.00 eV. It stays above half of that from +0.78 to +1.28 eV. Within 1.5 eV of the Fermi level it is lowest (0.050) at +0.10 eV.", "The remaining notes are on the crystal's structure and ground state.", "The ground state's bands, in r²SCAN, touch or overlap only slightly, and that functional can close a real gap."]}, "run_times": {"this_property": ["Our DFT code, r²SCAN single point with density of states (4 atoms, 11×11×11 k-mesh, 20×20×20 k-mesh for the density of states): 21 s on 4 vCPUs (AMD EPYC)."]}}